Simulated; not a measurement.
{"material": "amorphous Al₂Sn₂O₇ on monolayer WSe₂", "family": "amorphous insulators on monolayer channels", "design": {"channel": "WSe2", "host": "Sn", "guest": "Al", "share": 0.5, "nitrogen": 0}, "what": "band alignment of amorphous Al₂Sn₂O₇ and monolayer WSe₂, as the mean of 16 stacks", "method": "A stack is periodic, with one perfect trigonal prismatic sheet of 12 formula units between the two faces of a film of the insulator. The film was melted and quenched alone by the learned potential PET-MAD, with every mass set to 25 u, and four hydrogens on each face, which extra anions balance (two H₂O in an oxide). Restraints kept it within 21 Å, the anions apart, and each hydrogen on an anion near its face. That potential, with D3's dispersion, laid the sheet on the film and set the stack's height. Then r²SCAN+rVV10 relaxed its atoms for up to about eight steps at Γ, and r²SCAN at one other k-point lined up the sheet and the film's middle by the potentials at their atoms. The insulator's edges are medians over 6 cells of the glass alone, which PET-MAD quenched and r²SCAN relaxed. They are from PBE0 with 1/ε∞ of exact exchange, in one snapshot of PET-MAD's zero-point and 300 K vibrations. The sheet is cut from the 2H crystal, as r²SCAN+rVV10 relaxes that. Its edges are the free sheet's in HSE06, each moved as spin–orbit coupling moves r²SCAN's. The code is our DFT code, but for the crystal, the spin–orbit shifts and the glass's ε∞, which are VASP's. The optical permittivity is from r²SCAN in VASP.", "check_against_measurements": {"summary": "This method failed its check, against 20 barriers for holes by photoemission on MoS₂ and WS₂ of one or more layers. A change of insulator was 1.31 eV off (root mean square), where 0.5 was allowed and predicting no change gives 1.28. The values were 1.0 eV off, and the worst, one each of TiO₂ and ZnO, 2.5 eV. Three changes of channel on silica were 0.95 eV off, against 0.57. Six conduction edges by internal photoemission were from 0.4 eV too low to 1.4 eV too high. These figures are from before hydrogen was tethered to the anions in the melt. The channel's gap, which the barrier for electrons subtracts, is unchecked, as are the density, the permittivity and the bonds.", "properties": {}}, "caveats": ["The barriers rest on the dipoles of the film's faces, which the potential and the assumed amount of hydrogen set, and the standard errors leave that out. The potential feels no long-range field, and nothing keeps a film unpolarised. So a stack's barriers are for the film's middle, between faces whose own can differ by 2 eV. An insulator that is grown on a sheet may meet it quite differently, and its screening of the sheet's gap isn't included.", "A stack has a gap if r²SCAN gives it over 0.3 eV at its one k-point. The others are averaged in, and the mean is unsound if they are the majority.", "By our own rule, a cell is partly crystallised if its cations' strongest Bragg peak is over half a perfect crystal's. Glassy ones have 0.15 to 0.4 of it, and some lie between.", "The hybrid's gaps of these glasses can miss those of real films by about 2 eV either way. Silica's is 9.9 eV against a measured 8.9 (Afanas'ev and Stesmans, 2000).", "The quick quench leaves defects in some films, such as molecules of water, or silicon with under four anions."], "percent_of_stacks_with_a_gap": 81.25, "channel_gap_ev": 1.763, "values": {"electron_barrier_ev": -1.092, "hole_barrier_ev": 3.667, "insulator_gap_ev": 4.338, "density_g_cm3": 4.814, "optical_permittivity": 3.376}, "standard_errors_of_sampling": {"electron_barrier_ev": 0.168, "hole_barrier_ev": 0.159, "insulator_gap_ev": 0.077, "density_g_cm3": 0.051, "optical_permittivity": 0.026}, "standard_deviation_between_stacks_ev": 0.613, "with_the_glass_edges_from": {"r2scan": {"electron_barrier_ev": -1.729, "hole_barrier_ev": 2.213}, "hse06": {"electron_barrier_ev": -1.501, "hole_barrier_ev": 3.049}, "dielectric_dependent_pbe0_at_rest": {"electron_barrier_ev": -1.036, "hole_barrier_ev": 3.776}}, "partly_crystallised_but_counted_with_the_rest": {"stacks": "0 of 16", "cells_of_the_glass": "0 of 6"}, "estimate_for_four_sheets": {"how": "No such stack was calculated. Four free sheets' edges are placed by the potentials at their outermost sheet's atoms, in the monolayer's line-up. They are from a 6×6 k-mesh, which can widen the gap by about 0.1 eV.", "electron_barrier_ev": -0.976, "hole_barrier_ev": 3.724, "channel_gap_ev": 1.59}, "definitions": "The barrier for holes is the channel's valence edge less the insulator's, and that for electrons is the insulator's conduction edge less the channel's. By our own rule, the glass's valence edge passes over one filled level for every 20 anions, which in oxides usually puts it 0.2 to 0.7 eV under the highest, and with nitrogen can put it further. Its conduction edge passes over up to as many empty levels that are spread over fewer than ten atoms.", "run_times": ["r²SCAN and HSE06 on the channel in our DFT code, 2 runs (3 to 12 atoms): 24 to 45 s each on 16 vCPUs (AMD EPYC, Intel Xeon).", "melt, quench and vibrations of the glass with PET-MAD, 6 runs (121 atoms): 2,527 to 3,013 s each on 4 vCPUs (AMD EPYC).", "r²SCAN relaxation of the glass in our DFT code, 6 runs (121 atoms): 102 to 208 s each on 16 vCPUs (AMD EPYC, Intel Xeon).", "levels of the glass in our DFT code, once with HSE06 and twice with dielectric-dependent PBE0, 6 runs (121 atoms): 276 to 430 s each on 16 vCPUs (AMD EPYC, Intel Xeon).", "melt and quench of the film with PET-MAD, 16 runs (144 atoms): 839 to 2,381 s each on 4 vCPUs (AMD EPYC, Intel Xeon).", "relaxation of the sheet on the film with PET-MAD and D3, 16 runs (180 atoms): 289 to 838 s each on 4 vCPUs (AMD EPYC, Intel Xeon).", "r²SCAN+rVV10 relaxation of the stack in our DFT code, 16 runs (180 atoms): 81 to 252 s each on 16 vCPUs (AMD EPYC, Intel Xeon)."]}